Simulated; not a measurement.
{"formula": "YPtZn", "space_group": "Cmcm", "property": "relaxed structure and formation energy", "method": {"name": "r²SCAN", "program": "our DFT code", "known_error": "On alloys and other crystals with few anions or none in our tests, it missed measured formation enthalpies by 0.05 eV per atom and volumes by 1.5% on average. Its competing phases and elements may have used any of our builds. Put on one zero, their energies agreed within 0.13 meV per atom in nine of ten, but about one magnetic run in fifty ended in another state."}, "notes": ["A learned potential took the relaxation's first steps, and DFT finished it. No distortion of lower symmetry was looked for, except any that an order of spins or orbitals brings, so the crystal may be unstable against one.", "The values with spin–orbit coupling rest on a further run, with no atom moved. All the others leave it out. In our tests on six compounds, our DFT code and VASP differed by 0.01 eV per atom on average in the coupling's effect on the formation energy.", "The hull is built from a list of measured and predicted phases of these elements, in the same method. Most of those were relaxed by a learned potential and then loosely by DFT, which in a few left the potential's cell as it was.", "In our tests the cohesive energies of 22 transition metals missed by 0.4 eV per atom on average, and a compound carries its elements' errors in proportion.", "The states at the Fermi level are averaged over about 0.1 eV.", "The formation energy is relative to hcp Y (ferromagnetic in r²SCAN, unlike the real metal; the moments lower that metal by about 40 meV per Y atom), fcc Pt and hcp Zn."], "values": {"formation_energy_eV_per_atom": -1.015, "energy_above_hull_meV_per_atom": 25, "cohesive_energy_eV_per_atom": 4.77, "band_gap_eV": 0.0, "states_at_fermi_level_per_eV_per_atom": 0.46, "unenhanced_sommerfeld_coefficient_mJ_per_K2_per_mol_of_atoms": 1.09, "density_g_per_cm3": 9.98, "volume_Å3_per_atom": 19.38, "magnetic_order": "none", "formation_energy_with_spin_orbit_eV_per_atom": -0.999, "band_gap_with_spin_orbit_eV": 0.0, "states_at_fermi_level_with_spin_orbit_per_eV_per_atom": 0.47, "dimensions_of_bonding": 3, "is_polar": false, "nearest_neighbours_Å": {"Pt–Zn": 2.7, "Y–Pt": 2.91}, "neighbours": {"Y": "5 Pt (2 at 2.91, 2 at 2.97 and 1 at 2.98 Å), 6 Zn (2 at 3.21 and 4 at 3.27 Å) and 4 Y at 3.58 Å", "Pt": "4 Zn at 2.70 Å and 5 Y (2 at 2.91, 2 at 2.97 and 1 at 2.98 Å)", "Zn": "4 Pt at 2.70 Å, 2 Zn at 2.75 Å and 6 Y (2 at 3.21 and 4 at 3.27 Å)"}, "shortest_distances_of_other_pairs_Å": {"Pt–Pt": 3.31}, "lowest_mixture_of_other_formulas": [{"formula": "Y3Pt4Zn4", "space_group": "Immm", "share_of_atoms": 0.407, "formation_energy_eV_per_atom": -0.97, "structure_is_by_analogy": true}, {"formula": "YPt", "space_group": "Pnma", "share_of_atoms": 0.37, "formation_energy_eV_per_atom": -1.351, "structure_is_from": "the Materials Project"}, {"formula": "YZn5", "space_group": "P6/mmm", "share_of_atoms": 0.222, "formation_energy_eV_per_atom": -0.345, "structure_is_from": "the Materials Project"}], "energy_above_that_mixture_meV_per_atom": -42}, "structure": {"cell": {"a": 4.276, "b": 9.904, "c": 5.492}, "sites": [["Y", "4c", 0, 0.2924, 0.25], ["Pt", "4c", 0, 0.5931, 0.25], ["Zn", "4a", 0, 0, 0]], "relaxed_in": "r²SCAN", "before_relaxation": {"source": "a calculated one, made by putting other elements into a structure from the Materials Project or the Crystallography Open Database and relaxing it with the learned potential PET-OMat", "space_group": "Cmcm", "cell": {"a": 4.296, "b": 9.996, "c": 5.529}, "sites": [["Y", "4c", 0, 0.2933, 0.25], ["Pt", "4c", 0, 0.5964, 0.25], ["Zn", "4a", 0, 0, 0]]}}, "notes_on_the_results": {"notes": ["The crystal lies 25 meV per atom above another structure of this formula, one built by analogy with a form of ErPtZn, in space group Pnma. That structure has a formation energy of −1.040 eV per atom and 19.4 Å³ per atom, and is listed with 12 atoms in its primitive cell. On its own mesh of k-points, that structure's gap is zero in r²SCAN.", "The relaxed crystal is itself among the listed phases, one built by analogy with a form of ScPtZn.", "No lower state came from starting with parallel or opposed spins."]}, "run_times": {"relaxation_and_ground_state": ["The learned potential PET-MAD, first guess at the structure, which DFT may not use (6 atoms): 14 s on 4 vCPUs (AMD EPYC).", "Our DFT code, r²SCAN single point, 10 runs: from 4 s (6 atoms, 384 k-points, light settings) to 32 s (12 atoms, 150 k-points, spin-polarised, light settings) on 4 vCPUs, summing to 2.2 min.", "Our DFT code, r²SCAN single point, 2 runs (12 atoms, spin-polarised, light settings): 8 s (150 k-points) and 11 s (192 k-points) on 16 vCPUs (AMD EPYC).", "Our DFT code, r²SCAN relaxation (6 atoms, 320 k-points, 5 steps): 19 s on 4 vCPUs (Intel Xeon).", "Our DFT code, r²SCAN relaxation (6 atoms, 756 k-points, 4 steps): 13 s on 16 vCPUs (Intel Xeon).", "Our DFT code, r²SCAN single point with band energies (6 atoms, 384 k-points, bands at 302 k-points): 5 s on 16 vCPUs (AMD EPYC).", "Our DFT code, r²SCAN single point with density of states (6 atoms, 162 k-points, 1,296-point k-mesh for the density of states): 11 s on 4 vCPUs (Intel Xeon).", "Our DFT code, r²SCAN+SOC single point with density of states (6 atoms, 162 k-points, 1,296-point k-mesh for the density of states): 14 s on 16 vCPUs (AMD EPYC).", "Together these used 25 vCPU-minutes."]}}